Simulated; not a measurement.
{"material": "amorphous P₈Se₉₂", "family": "infrared chalcogenide glasses", "design": {"base": "Se", "second": "P", "second_percent": 8, "third": null, "third_percent": 0, "fourth": null, "fourth_percent": 0}, "nominal_atomic_percent": {"P": 8.0, "Se": 92.0}, "method": "One cell of this glass, which learned potentials quenched from the melt and DFT then relaxed. One cell's values scatter about the glass's. The melts were cooled under a load, which was chosen to bring six trial glasses near their measured densities. So fast a quench leaves more disorder than a real glass has, and the composition may really crystallise or unmix. VASP then calculated the cells in r²SCAN+rVV10 at one k-point, without spin. A cell counts as relaxed if no force is over 0.15 eV/Å. A learned potential proposes how the ions follow a strain or a field, and directions in which it slides are pinned. That can leave one cell's modulus a fifth too high. The moduli are Voigt's averages, an upper bound. Neighbours are counted within 0.4 Å of the sum of their covalent radii but not across four-membered rings, and their means are over the atoms. The mean bond length averages each kind of bond's median. The formation energy is from the elements' crystals and molecules, whose runs had their own cutoff and k-meshes, with no correction. The electrons' responses are plain r²SCAN's. The spectrum is of independent electrons on a finer mesh, with the empty bands raised by HSE06's shift. Tauc's line is fitted where α is 100,000 to 400,000 per cm. The index is at 1550 nm, from that spectrum alone. The index leaves out the defects' absorption, below the Tauc gap or under 0.25 eV in r²SCAN. A nearly gapless cell's index can be a fifth from the others'.", "check_against_measurements": {"summary": "Against measurements on chalcogenide films and glasses, this method's mean error, and its root-mean-square error in a change, were: density 3% low and 4% (32 cases, and 1 with no value); Young's modulus 14% low and 20% (32 cases); index 7% high and 11% (18 cases); dielectric constant κ 4% high and 24% (8 cases, and 2 with no value); Tauc gap 22% low and 29% (27 cases). Over amorphous materials of all sorts, they were 1% high and 2% for 50 bond lengths, and 1% high and 13% for 53 coordination numbers. Between like materials the Tauc gap did no better than predicting no change. There were too few cases to judge dielectric constant κ. No formation energy or thermal conductivity was compared.", "properties": {"density": {"bar": "met", "least_change_taken_as_resolved": "10%"}, "Young's modulus": {"bar": "missed, with an error in a change of 20%, against a bar of 13% and 44% for predicting no change", "least_change_taken_as_resolved": "22%"}, "refractive index": {"bar": "missed, with an error in a change of 11%, against a bar of 3.5% and 22% for predicting no change", "least_change_taken_as_resolved": "13%"}, "mean bond length": {"bar": "missed, with an error in a change of 2.7% among films, against a bar of 2% and 22% for predicting no change", "least_change_taken_as_resolved": "4%"}, "mean coordination number": {"bar": "missed, with an error in a change of 13% (15% among films), against a bar of 10% and 69% for predicting no change", "least_change_taken_as_resolved": "17%"}}, "failed": {"Tauc gap, between like materials": "an error in a change of 29%, against a bar of 9% and 24% for predicting no change"}}, "atoms_in_the_cell": {"P": 8, "Se": 92}, "density_g_per_cm3": 3.974, "youngs_modulus_gpa": 11.222, "mean_coordination": 2.08, "mean_bond_length_angstrom": 2.339, "formation_energy_ev_per_atom": 0.08, "bulk_modulus_gpa": 10.019, "shear_modulus_gpa": 4.272, "failures": [], "structure_from_the_learned_potential": {"cubic_cell_side_angstrom": 14.531, "positions_angstrom": {"P": [[2.208, 12.753, 1.29], [1.088, 13.587, 12.512], [4.431, 7.976, 2.11], [13.134, 9.958, 11.981], [10.632, 3.115, 5.084], [0.973, 0.753, 8.174], [5.043, 2.928, 9.947], [1.443, 9.314, 10.002]], "Se": [[5.591, 13.161, 0.043], [13.616, 4.711, 10.595], [6.342, 13.421, 3.252], [4.186, 3.246, 0.803], [5.471, 7.801, 8.878], [12.402, 7.182, 7.558], [11.844, 1.207, 0.69], [2.126, 14.496, 14.338], [0.917, 6.747, 5.426], [6.351, 4.625, 10.839], [13.803, 0.822, 1.952], [8.402, 8.722, 12.458], [9.33, 7.845, 7.31], [8.275, 0.498, 13.691], [11.789, 9.792, 13.825], [12.318, 7.729, 0.246], [12.496, 12.132, 11.532], [6.155, 0.786, 7.276], [3.095, 9.318, 3.402], [5.69, 1.098, 3.659], [8.83, 10.637, 1.281], [4.732, 12.523, 4.893], [11.057, 6.35, 3.184], [12.274, 1.827, 5.246], [10.694, 10.482, 5.758], [5.175, 6.652, 10.908], [13.45, 11.91, 1.738], [9.785, 4.21, 8.344], [1.783, 7.33, 11.045], [5.943, 4.817, 3.084], [8.59, 9.54, 8.741], [5.345, 12.876, 12.269], [7.586, 13.484, 9.724], [8.96, 2.82, 6.604], [13.922, 4.429, 2.889], [14.133, 8.007, 1.74], [13.831, 11.415, 3.985], [1.325, 1.117, 11.527], [12.771, 3.723, 12.557], [10.706, 0.723, 10.667], [1.81, 13.5, 3.229], [3.56, 12.604, 7.918], [0.08, 14.058, 6.483], [11.415, 0.663, 8.403], [12.218, 9.673, 4.245], [11.476, 9.302, 10.519], [14.057, 0.888, 9.976], [2.809, 3.524, 7.28], [4.791, 10.232, 4.864], [11.42, 12.953, 7.679], [8.836, 6.771, 2.465], [0.841, 11.072, 0.682], [7.304, 2.591, 13.684], [2.251, 9.269, 7.822], [3.736, 1.551, 2.379], [8.078, 8.607, 3.615], [10.015, 12.642, 0.797], [6.961, 10.795, 7.587], [11.015, 5.407, 5.318], [6.412, 7.657, 5.165], [8.243, 12.561, 6.637], [0.377, 2.856, 1.504], [3.098, 7.929, 0.215], [8.386, 1.034, 10.458], [3.127, 10.451, 11.091], [7.912, 6.508, 13.079], [0.628, 2.688, 7.065], [8.682, 14.435, 1.483], [8.286, 5.978, 8.469], [7.5, 12.098, 11.603], [13.711, 12.311, 7.71], [7.334, 10.008, 14.11], [6.837, 5.424, 5.227], [1.184, 4.668, 4.471], [4.118, 11.542, 0.9], [3.049, 4.024, 9.58], [9.31, 2.865, 3.263], [12.585, 9.375, 8.445], [4.976, 2.216, 13.406], [10.977, 3.169, 1.609], [3.9, 5.921, 3.057], [9.72, 5.406, 14.034], [13.96, 6.941, 11.215], [2.564, 12.493, 10.165], [6.003, 3.04, 7.866], [1.262, 6.61, 0.835], [10.447, 3.793, 12.376], [13.384, 13.528, 13.182], [3.56, 7.35, 7.593], [14.527, 6.263, 7.585], [9.014, 11.832, 4.585], [3.764, 0.384, 7.766]]}}, "structure_relaxed_by_dft": {"cubic_cell_side_angstrom": 14.642, "positions_angstrom": {"P": [[2.066, 12.946, 1.426], [1.124, 13.634, 12.655], [4.483, 7.964, 2.305], [13.675, 10.169, 11.871], [10.776, 3.148, 4.89], [1.31, 0.483, 8.159], [5.094, 2.904, 9.856], [1.51, 9.494, 9.803]], "Se": [[5.466, 13.36, 0.405], [13.109, 5.833, 10.799], [5.988, 13.699, 3.573], [4.205, 3.378, 0.904], [5.597, 7.651, 8.773], [12.655, 7.039, 7.58], [11.705, 1.307, 0.361], [2.119, 14.612, 14.469], [0.94, 6.505, 5.315], [6.347, 4.595, 10.866], [13.657, 0.915, 1.646], [8.536, 9.081, 12.61], [9.568, 7.82, 7.375], [8.274, 0.322, 14.051], [12.18, 9.859, 13.572], [12.526, 7.791, 0.043], [12.682, 12.25, 11.572], [6.461, 0.738, 7.253], [3.141, 9.29, 3.587], [5.352, 1.266, 3.93], [9.498, 10.575, 1.364], [4.314, 12.596, 4.996], [11.073, 6.447, 3.034], [12.424, 1.899, 5.112], [10.705, 10.621, 5.938], [5.139, 6.591, 10.851], [13.429, 11.929, 1.723], [10.034, 4.098, 8.234], [1.807, 7.387, 10.668], [5.978, 4.798, 3.224], [8.824, 9.376, 8.954], [4.782, 13.228, 12.762], [7.021, 13.835, 9.997], [9.132, 2.807, 6.446], [13.926, 4.43, 2.616], [14.174, 8.14, 1.705], [13.718, 11.518, 4.007], [1.587, 1.017, 11.594], [12.572, 4.04, 12.248], [10.512, 0.498, 11.023], [1.47, 13.838, 3.246], [3.998, 12.562, 7.945], [0.173, 13.794, 6.677], [11.306, 0.782, 8.825], [12.123, 9.758, 4.351], [12.109, 9.493, 10.297], [14.565, 0.952, 9.943], [3.068, 3.34, 6.977], [4.802, 10.346, 4.978], [11.393, 13.29, 7.863], [8.818, 6.865, 2.466], [0.817, 11.165, 0.814], [7.518, 2.503, 14.249], [2.401, 9.344, 7.681], [3.523, 1.732, 2.456], [8.165, 8.729, 3.646], [10.377, 12.751, 1.011], [7.013, 10.529, 7.967], [11.198, 5.422, 5.128], [6.571, 7.74, 5.259], [8.071, 12.419, 7.009], [0.223, 2.866, 1.177], [3.178, 7.841, 0.421], [8.231, 1.032, 10.845], [3.251, 10.411, 10.971], [7.883, 6.877, 13.046], [0.956, 2.29, 6.828], [8.716, 14.227, 1.689], [8.571, 5.877, 8.453], [6.668, 12.278, 11.714], [13.592, 12.522, 8.2], [7.752, 10.254, 14.487], [7.079, 5.537, 5.283], [0.971, 4.396, 4.34], [4.012, 11.748, 1.256], [3.267, 4.198, 9.156], [9.34, 2.876, 3.14], [13.015, 9.314, 8.112], [5.201, 2.294, 13.751], [10.798, 3.223, 1.316], [3.987, 5.96, 3.371], [9.61, 5.649, 14.039], [14.593, 7.156, 12.107], [2.955, 12.581, 10.156], [6.31, 2.997, 7.932], [1.267, 6.651, 1.182], [10.26, 4.158, 12.284], [13.542, 13.72, 13.229], [3.638, 7.353, 7.513], [0.134, 6.043, 7.483], [8.809, 11.787, 4.892], [4.072, 0.26, 7.748]]}}, "run_times": ["melt and quench on a learned NEP in LAMMPS, and an anneal on PET-MAD-S 1.6, 6 runs (100 atoms): 929 to 1,191 s each on 4 vCPUs (AMD EPYC, Intel Xeon).", "r²SCAN+rVV10 relaxation in VASP, 6 runs (100 atoms): 508 to 1,974 s each on 16 vCPUs (AMD EPYC, Intel Xeon).", "r²SCAN response to a field in VASP, 3 runs (100 atoms): 3,141 to 3,358 s each on 16 vCPUs (AMD EPYC).", "r²SCAN+rVV10 force constants in VASP, 3 runs (100 atoms): 658 to 924 s each on 16 vCPUs (AMD EPYC).", "r²SCAN+rVV10 elastic constants in VASP, 6 runs (100 atoms): 680 to 2,019 s each on 16 vCPUs (AMD EPYC, Intel Xeon).", "HSE06 levels in VASP, 4 runs (100 atoms): 271 to 334 s each on 16 vCPUs (AMD EPYC).", "r²SCAN optical spectrum in VASP, 4 runs (100 atoms): 594 to 1,128 s each on 16 vCPUs (AMD EPYC).", "r²SCAN response to a field in VASP, with no result: 140 s on 16 vCPUs (AMD EPYC)."]}